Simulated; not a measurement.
{"formula": "C28H16Cd2N4O8", "space_group": "P-1", "property": "Bader charges", "method": {"name": "r²SCAN+rVV10, with Bader's analysis of the density", "program": "our DFT code", "known_error": "In our tests on over 100 crystals, our DFT code's and VASP's mean charges of an element differed by 0.01 e in the median, and by about 0.3 e at most, in perchlorates, where our DFT code's match a calculation with all the electrons."}, "notes": ["Sites are numbered by element in the order of the structure's list, and are given only where an element's atoms differ by 0.05 e or more.", "A Bader charge is not an oxidation state: in a salt it's usually smaller, and in an alloy it also counts how the atoms share the space.", "Our own script averages the atoms' charges, and gives any maximum of the density on a bond between two like atoms of a non-metal or metalloid to those atoms.", "The remaining notes are on the crystal's structure and ground state.", "The gap in r²SCAN+rVV10 is typically 20 to 30% too narrow, by our tests."], "caution": "The crystal's structure or ground state is in some doubt; see the notes after the results.", "values": {"mean_charges_e": {"N": -1.34, "H": 0.1, "Cd": 1.37, "C": 0.4, "O": -1.25}, "charges_of_unlike_sites_e": {"N1": -1.38, "N2": -1.31, "H1": 0.16, "H2": 0.12, "H3": 0.05, "H4": 0.08, "H5": 0.09, "H6": 0.12, "H7": 0.06, "H8": 0.11, "C1": -0.02, "C2": 0.0, "C3": 1.73, "C4": 0.32, "C5": 1.06, "C6": -0.03, "C7": -0.02, "C8": -0.02, "C9": -0.01, "C10": 0.35, "C11": 1.73, "C12": 0.46, "C13": 0.0, "C14": -0.01}, "mean_basin_volumes_Å3": {"N": 13.3, "H": 6.1, "Cd": 16.1, "C": 9.7, "O": 16.5}}, "structure": {"cell": {"a": 7.612, "b": 9.493, "c": 9.902, "alpha": 102.28, "beta": 74.65, "gamma": 67.2}, "sites": [["N", "2i", 0.0823, 0.1822, 0.1285], ["N", "2i", 0.2766, 0.0321, 0.2249], ["H", "2i", -0.0025, 0.0255, 0.2293], ["H", "2i", 0.1103, 0.2724, 0.8908], ["H", "2i", 0.1699, 0.5686, 0.169], ["H", "2i", 0.3188, 0.7236, 0.7225], ["H", "2i", 0.3084, 0.5199, 0.5125], ["H", "2i", 0.2656, 0.2964, 0.0556], ["H", "2i", 0.3978, 0.4343, 0.2149], ["H", "2i", 0.4925, 0.889, 0.8194], ["Cd", "2i", 0.3496, 0.9289, 0.3968], ["C", "2i", 0.0341, 0.6275, 0.4714], ["C", "2i", 0.0456, 0.6919, 0.0367], ["C", "2i", 0.0819, 0.7586, 0.4382], ["C", "2i", 0.0851, 0.7359, 0.9112], ["C", "2i", 0.1048, 0.0724, 0.1988], ["C", "2i", 0.1415, 0.3831, 0.5367], ["C", "2i", 0.1725, 0.5104, 0.5081], ["C", "2i", 0.2082, 0.6004, 0.0706], ["C", "2i", 0.2866, 0.6919, 0.8222], ["C", "2i", 0.2487, 0.2128, 0.1098], ["C", "2i", 0.3083, 0.2622, 0.5676], ["C", "2i", 0.3666, 0.1198, 0.1706], ["C", "2i", 0.4136, 0.5507, 0.9822], ["C", "2i", 0.4474, 0.6009, 0.8585], ["O", "2i", 0.0463, 0.1306, 0.5885], ["O", "2i", 0.254, 0.7451, 0.4366], ["O", "2i", 0.3105, 0.2914, 0.696], ["O", "2i", 0.4549, 0.1391, 0.4546]], "relaxed_in": "r²SCAN+rVV10", "starting_structure": "a measured one from the Crystallography Open Database"}, "ground_state": {"method": "r²SCAN+rVV10", "program": "our DFT code", "energy_above_hull_meV_per_atom": 205, "magnetic_order": "none"}, "notes_on_the_results": {"notes": ["The remaining notes are on the crystal's structure and ground state.", "The crystal's relaxation moved far from the starting structure.", "Its volume ends 9% smaller than in the measured structure from which it began."]}, "run_times": {"this_property": ["Our DFT code, r²SCAN+rVV10 single point with Bader charges (58 atoms, 80 k-points): 47 s on 16 vCPUs (AMD EPYC)."]}}